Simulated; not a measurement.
{"formula": "MgGaVO4", "space_group": "P4_1", "property": "magnetic ground state among collinear orders", "method": {"name": "r²SCAN+U (U = 1 eV on V)", "program": "dft", "known_error": "On oxides and halides with a U in our tests, it told rightly whether a magnet has a net moment or is an antiferromagnet in 158 of 184, missed measured ordered moments by 0.3 μB on average, and gave an order to 10 of 11 that really have none. Its competing phases and elements may have used any of our builds. Put on one zero, their energies agreed within 0.13 meV per atom in nine of ten, but about one magnetic run in fifty ended in another state."}, "notes": ["The moments are spins alone, and a site's is that within a sphere whose radius is about 0.4 of its atom's shortest bond.", "In our tests on oxides, the gap in r²SCAN with a U missed measured ones by 0.5 eV on average, and was about as often too wide as too narrow.", "With a U, an order of the d orbitals can distort a crystal far more than it really does."], "caution": "Some of these results are doubtful; see the notes after them.", "values": {"magnetic_order": "antiferromagnetic", "kind_of_order_is_decided_in_this_method": true, "net_moment_μB_per_formula_unit": 0.0, "site_moments_μB": {"V": [1.53, -1.53]}, "list_of_orders": [{"order": "the ground state's order (spins opposed in none of the V–V pairs at 2.95 Å, none at 5.10 Å and all at 5.13 Å)", "energy_meV_per_magnetic_atom": -1.6}, {"order": "spins opposed in none of the V–V pairs at 2.95 Å, none at 5.10 Å and half at 5.13 Å", "energy_meV_per_magnetic_atom": -0.8}, {"order": "parallel spins", "energy_meV_per_magnetic_atom": 0}, {"order": "spins opposed in half of the V–V pairs at 2.95 Å, all at 5.10 Å and none at 5.13 Å", "energy_meV_per_magnetic_atom": 6.3}, {"order": "spins opposed in all of the V–V pairs at 2.95 Å, none at 5.10 Å and none at 5.13 Å", "energy_meV_per_magnetic_atom": 15.4}]}, "structure": {"cell": {"a": 5.97, "c": 8.302}, "sites": [["Mg", "4a", 0.2467, 0.2479, 0], ["Ga", "4a", 0.0012, 0.7533, 0.1239], ["V", "4a", 0.2525, 0.5005, 0.3765], ["O", "4a", 0.0207, 0.2431, 0.3871], ["O", "4a", 0.0246, 0.7503, 0.3639], ["O", "4a", 0.2374, 0.4808, 0.6152], ["O", "4a", 0.2521, 0.5248, 0.1318]], "relaxed_in": "r²SCAN+U (U = 1 eV on V)", "starting_structure": "a calculated one from the Open Quantum Materials Database"}, "ground_state": {"method": "r²SCAN+U", "program": "dft", "energy_above_hull_meV_per_atom": 33}, "notes_on_the_results": {"notes": ["By their coarse meshes of k-points, the list's energies can be several meV off.", "The crystal's relaxation began in space group P4_122 with 28 atoms in the primitive cell, and didn't keep that symmetry.", "The crystal lies 33 meV per atom above another structure of this formula, one from OQMD in space group P4_122.", "Spins are parallel out to 5.10 Å, and opposed in all of the V–V pairs at 5.13 Å and in all at 5.16 Å. The spins form (110) layers 2.1 Å apart, two up and two down.", "This is the lowest state found from 11 collinear starts. The list's distances and energies, per V, are from rougher runs with fewer k-points, on the structure relaxed from parallel spins. With the full k-points, and relaxed only where that promised a gain, this state lies 1.6 meV per V below parallel spins. Relaxing this order promised next to no gain, so its structure is the one to which the parallel start relaxed. The list leaves out further states, from +6.3 up.", "The electrons with a U may settle in several states, and this is the lowest that a search found in this cell. The orbitals with a U have less symmetry than the starting structure, and the atoms were free to follow. A run that starts from free atoms' orbitals, with high parallel spins, ends instead in another insulating state. That lies 4 meV per atom above the lowest state that a search of the orbitals finds, with both on a starting guess that a learned potential had relaxed and DFT hadn't."]}}